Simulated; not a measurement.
{"formula": "YPd2Sn", "space_group": "P2_1/m", "property": "electric field gradients and quadrupole couplings", "method": {"name": "r²SCAN", "program": "our DFT code", "known_error": "In our tests on 74 crystals, 83 quadrupole couplings of various elements lay typically 10% from the measured ones, and within 25% four times in five, though small ones can be far off."}, "notes": ["The gradients are for atoms at rest. Vzz is the tensor's principal value of largest size. A coupling is the size of eQVzz/h, for the isotope's tabulated quadrupole moment Q (Stone, IAEA, INDC(NDS)-0833, 2021). A site's number counts its element's sites in the structure's order.", "Spin–orbit coupling is left out, which can move the gradients at and beside Sn. In our tests it moved some heavy elements' by next to nothing, and Bi's in Bi₂Se₃ by over half."], "caution": "Some of these results are doubtful; see the notes after them.", "values": {"sites": {"Y": {"Vzz_1e21_V_per_m2": -2.67, "asymmetry": 0.12}, "Pd1": {"Vzz_1e21_V_per_m2": 9.8, "asymmetry": 0.45, "Vzz_axis": "towards a neighbouring Y", "isotope": "105Pd", "quadrupole_coupling_size_MHz": 156, "highest_NQR_line_MHz": 45.2}, "Pd2": {"Vzz_1e21_V_per_m2": -1.13, "asymmetry": 0.33, "Vzz_axis": "along its bonds to Sn and Y", "isotope": "105Pd", "quadrupole_coupling_size_MHz": 18.0, "highest_NQR_line_MHz": 5.29}, "Sn": {"Vzz_1e21_V_per_m2": 7.66, "asymmetry": 0.1}}}, "structure": {"cell": {"a": 4.937, "b": 4.695, "c": 6.768, "beta": 94.41}, "sites": [["Y", "2e", 0.218, 0.25, 0.2388], ["Pd", "2e", 0.6858, 0.25, 0.033], ["Pd", "2e", 0.7436, 0.25, 0.4987], ["Sn", "2e", 0.263, 0.25, 0.7347]], "relaxed_in": "r²SCAN", "starting_structure": "a calculated one from the Open Quantum Materials Database"}, "ground_state": {"method": "r²SCAN", "program": "our DFT code", "energy_above_hull_meV_per_atom": 25, "magnetic_order": "none"}, "notes_on_the_results": {"notes": ["At Pd2, a coarser mesh of k-points changes the gradient by 11%.", "By Löwdin's projections, Pd1's d orbitals hold 9.36 electrons, and dxy + dx²−y² − (dxz + dyz)/2 − dz² is −0.04, with z along the axis of Vzz; Pd2's d orbitals hold 9.38 electrons, and dxy + dx²−y² − (dxz + dyz)/2 − dz² is −0.01, with z along the axis of Vzz. These counts move charge from anions to cations, so they compare only between sites with like neighbours, and to about 0.03 electron. A positive imbalance makes Vzz more positive, but uneven p orbitals, which aren't counted, often outweigh it.", "The gradient at Pd1 and Pd2 is what is left of large parts that cancel. In our repeats of gradients over 0.3 × 10²¹ V/m² that passed our other checks, our DFT code's and VASP's sizes differed by over a quarter at 3 of 36 sites of Pd and 12 of 55 of Pt.", "At Y and Sn, a coarser mesh of k-points may change the gradient by up to a quarter, or by 0.04 × 10²¹ V/m² where it is small.", "The remaining notes are on the crystal's structure and ground state.", "The crystal lies 25 meV per atom above another structure of this formula, one built by analogy with a form of YPt₂Sn, in space group P6_3/mmc."]}, "run_times": {"this_property": ["Our DFT code, r²SCAN single point with electric field gradients, 2 runs (8 atoms): 31 s (1,260 k-points) and 91 s (2,592 k-points) on 16 vCPUs (Intel Xeon).", "Our DFT code, r²SCAN single point (8 atoms, 560 k-points): 22 s on 16 vCPUs (Intel Xeon).", "Together these used 38 vCPU-minutes."]}}